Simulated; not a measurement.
{"material": "amorphous SiO₂/largely crystalline HfO₂ with an oxide layer of 50% Ba and 50% Y, at 3.6×10¹⁴ cations/cm²", "family": "thinner and thicker dipole layers between amorphous silica and largely crystalline hafnia", "design": {"dopant": "Y", "codopant": "Ba", "share": 50, "cations": 4}, "added_cations_1e14_per_cm2": {"Ba": 1.81, "Y": 1.81}, "method": "Learned potentials made this structure. NEP89 quenched the two films, and PET-MAD relaxed them, and then, with every mass set to 25 u, melted the middle of the stack at 5000 K, held it at 3200 K for 4.5 ps, cooled it to 1400 K in 9 ps and then to 100 K, and relaxed it. r²SCAN at 500 eV (PAW, Γ point, dipole correction) then relaxed it for up to 12 steps, towards 0.12 eV/Å. Atoms tagged 0 stayed where the potentials put them, and those tagged 2 moved as one body. The undoped stacks' and crystalline oxides' values were calculated beforehand in the DFT code, with the same PAW files. A threshold shift is the vacuum step of a blank, which is the same stack with a layer of HfO₂, less this stack's. The blank's layer has as many cations as this one. What HSE06 adds to the blank is taken from a blank with eight. No cell was tested for whether bonds still join the silica to the hafnia.", "check_against_measurements": "At this dose the method failed its check. With La, Al and Y, mean shifts from the blank were 0.165 V off, where predicting no shift gives 0.166, though the three came out in the measured order. From the stack with no layer, which wasn't the check's zero, they were 0.05 V off. The measured values were interpolated or scaled from other doses, and the other elements and quantities are unchecked at this one. No measured shift was compared for Ba. Measured with Y alone, in other stacks: −0.14 V for 0.1 nm of its oxide, and −0.22 V for 0.7 nm (Zheng et al., IEEE Transactions on Electron Devices, 2022).", "limits": "There is no silicon channel, gate metal or fixed charge, and the layer was put at the interface by hand. The potentials have no explicit long-range electrostatics. PET-MAD's energies favour large dipoles more than r²SCAN's do, so it probably exaggerates differences between layers. The slab's free faces can set its gap. The melt's height is fixed by an assumed volume for each oxide, which the added thickness mostly repeats.", "note": "This is one small glass. Its step scatters from glass to glass by 0.6 to 1.2 V, depending on the layer, so only the mean of many is a prediction. A state's shares are as the DFT code divides it among the atoms, and another division would give other shares.", "zero_of_the_shifts": "The blank only adds HfO₂ to HfO₂, which should shift nothing, yet its vacuum step lies 0.21 ± 0.05 V from that of the stack with no layer, for an unknown cause. So the zero of these shifts is unsure by about that much, and those from the blank were mostly more negative than the measured ones.", "threshold_shift_of_all_cells_V": {"mean": -0.535, "standard_error": 0.074, "cells": 128, "mean_from_the_stack_with_no_layer": -0.322}, "r2SCAN": {"vacuum_step_hafnia_less_silica_eV": 0.05, "slab_gap_eV": 3.987, "highest_filled_state_shares": {"O": 0.95, "Si": 0.0, "Hf": 0.04, "Y": 0.0, "Ba": 0.0}, "lowest_empty_state_shares": {"O": 0.69, "Si": 0.22, "Hf": 0.02, "Y": 0.02, "Ba": 0.04}, "threshold_shift_V": -1.32, "largest_force_left_eV_per_angstrom": 0.087, "dopants": {"Ba": {"effective_coordination_number": 4.25, "oxygen_bond_angstrom": 2.643, "share_of_its_oxygens_on_Si": 0.42, "share_of_its_oxygens_on_Hf": 0.67}, "Y": {"effective_coordination_number": 4.47, "oxygen_bond_angstrom": 2.189, "share_of_its_oxygens_on_Si": 0.56, "share_of_its_oxygens_on_Hf": 0.56}}, "Si_O_Si_bridges": 45, "oxygens_on_one_Si": 6, "O_O_bonds": 0}, "structure_from_the_learned_potentials": {"cell_angstrom": [10.5, 10.5, 28.0], "elements": "O O Si Si O O O O O Si O O O Si Si Si O O Si O Si O O Si O Si O Si O O O O O O O Si Si O Si O Si Si Si O O O Si Si O Si O O O O Si O O Si O O O O O O Si O O O O O Si O Hf O O O O Hf Hf Hf O O O O O Hf O Hf O Hf O O O O Hf Hf O O Hf O O O Hf Hf Hf O O O O Hf O O Hf O O Hf Hf O O O O O O O O Hf O Hf O O O O Hf O O O Hf Hf O Hf O O Hf O O Y O Y O O Ba O Ba", "tags": "010111000101001111101011001110110110000000100001010000011011101101010011221212221111212121112222121211121222112221121122122111121112122122211212111111111", "positions_angstrom": [[4.548, 9.423, 6.214], [9.878, 3.531, 9.218], [1.286, 8.733, 8.823], [0.63, 2.619, 9.682], [3.505, 1.427, 13.416], [3.478, 0.955, 10.649], [8.358, 1.677, 8.384], [8.595, 7.397, 7.678], [8.01, 4.345, 7.49], [4.29, 6.95, 10.095], [7.079, 8.586, 5.725], [0.379, 1.52, 10.816], [4.397, 6.359, 8.601], [4.321, 5.8, 7.105], [5.701, 8.649, 11.909], [3.442, 0.409, 12.213], [8.794, 8.532, 10.015], [7.741, 6.207, 12.232], [8.335, 5.158, 11.139], [0.946, 1.65, 8.366], [9.347, 7.304, 9.102], [2.76, 8.645, 8.136], [5.923, 1.264, 9.615], [5.556, 4.38, 11.36], [8.089, 6.135, 5.498], [7.242, 4.876, 6.145], [7.26, 9.152, 12.081], [4.43, 1.912, 9.745], [4.609, 9.768, 12.34], [6.336, 0.711, 5.242], [5.412, 8.128, 10.4], [2.863, 7.409, 10.613], [6.229, 2.314, 7.282], [5.478, 7.411, 12.967], [1.001, 5.401, 12.864], [0.662, 1.818, 6.756], [0.393, 9.435, 6.149], [3.767, 2.085, 8.216], [6.037, 2.273, 5.684], [2.039, 2.406, 6.18], [8.977, 3.139, 7.953], [6.831, 1.205, 8.282], [0.618, 0.038, 11.323], [0.237, 0.528, 5.85], [6.647, 10.227, 7.661], [4.456, 2.57, 5.543], [3.451, 2.866, 6.799], [8.807, 8.834, 11.615], [1.895, 8.942, 5.707], [0.581, 4.036, 12.102], [9.952, 2.892, 6.671], [6.951, 3.549, 5.173], [3.434, 4.455, 7.081], [9.718, 8.455, 5.555], [8.378, 7.651, 6.09], [4.665, 3.191, 10.729], [1.377, 3.733, 10.67], [3.227, 8.516, 6.562], [9.591, 10.281, 11.849], [9.447, 4.181, 11.814], [0.389, 0.186, 14.541], [3.613, 6.975, 6.234], [5.823, 4.674, 12.989], [4.773, 5.697, 10.979], [6.135, 9.835, 6.164], [8.93, 5.952, 9.884], [0.512, 7.299, 9.0], [9.819, 7.876, 12.382], [0.296, 9.447, 7.762], [5.799, 5.492, 6.539], [6.521, 6.167, 13.319], [1.05, 9.479, 10.205], [1.5, 0.139, 21.298], [5.335, 8.894, 20.818], [9.259, 0.741, 18.321], [0.131, 0.143, 22.77], [6.314, 3.538, 19.2], [9.337, 1.889, 22.398], [1.499, 7.139, 21.296], [9.337, 8.888, 22.4], [1.344, 7.189, 19.178], [1.419, 0.232, 19.197], [0.624, 2.894, 13.231], [7.007, 5.149, 17.078], [5.38, 7.142, 22.776], [0.366, 5.194, 15.032], [8.192, 0.139, 22.826], [5.663, 5.304, 18.574], [2.612, 1.889, 21.014], [0.003, 5.618, 18.699], [3.828, 2.565, 17.735], [8.959, 9.154, 16.138], [0.132, 7.142, 22.771], [8.191, 3.64, 22.825], [4.084, 8.888, 22.402], [6.748, 7.14, 21.303], [6.411, 7.078, 19.19], [0.084, 5.395, 20.813], [5.211, 1.66, 18.703], [7.86, 1.89, 21.014], [4.085, 10.362, 18.648], [6.641, 8.782, 16.972], [8.097, 7.252, 16.376], [1.499, 3.64, 21.297], [2.3, 8.982, 18.567], [8.191, 7.138, 22.827], [5.38, 0.141, 22.775], [7.86, 5.39, 21.013], [6.674, 0.066, 19.091], [8.068, 3.391, 16.895], [7.862, 8.889, 21.014], [5.38, 3.641, 22.777], [4.084, 5.389, 22.403], [0.979, 5.473, 16.961], [4.017, 5.246, 17.496], [4.085, 1.888, 22.403], [5.528, 8.869, 18.676], [1.759, 7.755, 14.266], [0.085, 8.894, 20.814], [5.334, 5.394, 20.819], [1.606, 9.041, 16.76], [0.131, 3.641, 22.769], [2.939, 3.64, 22.825], [6.558, 1.852, 17.228], [3.918, 7.896, 18.03], [0.304, 1.875, 18.632], [9.43, 3.661, 18.28], [6.749, 0.138, 21.303], [1.251, 2.184, 16.91], [9.061, 6.7, 18.0], [1.392, 3.774, 19.112], [2.94, 0.139, 22.825], [0.348, 8.887, 15.279], [0.084, 1.894, 20.812], [2.613, 8.89, 21.01], [1.889, 10.249, 12.31], [9.336, 5.389, 22.399], [6.748, 3.64, 21.303], [5.333, 1.895, 20.819], [2.479, 3.91, 17.294], [9.819, 6.932, 15.25], [2.939, 7.139, 22.824], [7.878, 0.173, 17.142], [2.612, 5.39, 21.012], [8.455, 1.6, 15.826], [1.805, 1.842, 14.742], [2.165, 4.086, 15.261], [1.42, 7.468, 12.193], [6.912, 6.492, 14.822], [7.066, 4.206, 10.736], [3.886, 7.109, 15.604], [9.262, 4.127, 15.359], [8.779, 1.826, 13.467]]}, "structure_after_r2SCAN": {"cell_angstrom": [10.5, 10.5, 28.0], "elements": "O O Si Si O O O O O Si O O O Si Si Si O O Si O Si O O Si O Si O Si O O O O O O O Si Si O Si O Si Si Si O O O Si Si O Si O O O O Si O O Si O O O O O O Si O O O O O Si O Hf O O O O Hf Hf Hf O O O O O Hf O Hf O Hf O O O O Hf Hf O O Hf O O O Hf Hf Hf O O O O Hf O O Hf O O Hf Hf O O O O O O O O Hf O Hf O O O O Hf O O O Hf Hf O Hf O O Hf O O Y O Y O O Ba O Ba", "tags": "010111000101001111101011001110110110000000100001010000011011101101010011221212221111212121112222121211121222112221121122122111121112122122211212111111111", "positions_angstrom": [[4.548, 9.423, 6.214], [9.88, 3.513, 9.22], [1.286, 8.733, 8.823], [0.591, 2.547, 9.696], [3.666, 1.355, 13.395], [3.521, 0.894, 10.624], [8.358, 1.677, 8.384], [8.595, 7.397, 7.678], [8.01, 4.345, 7.49], [4.348, 6.907, 10.114], [7.079, 8.586, 5.725], [0.253, 1.409, 10.769], [4.397, 6.359, 8.601], [4.321, 5.8, 7.105], [5.783, 8.556, 11.925], [3.532, 0.349, 12.19], [8.812, 8.537, 9.998], [7.787, 6.125, 12.234], [8.39, 5.091, 11.136], [0.946, 1.65, 8.366], [9.351, 7.288, 9.108], [2.76, 8.645, 8.136], [5.937, 1.258, 9.613], [5.609, 4.322, 11.368], [8.089, 6.135, 5.498], [7.242, 4.876, 6.145], [7.347, 9.036, 12.118], [4.438, 1.893, 9.745], [4.697, 9.698, 12.304], [6.336, 0.711, 5.242], [5.506, 8.043, 10.408], [2.933, 7.377, 10.645], [6.229, 2.314, 7.282], [5.548, 7.326, 12.988], [1.121, 5.196, 12.882], [0.662, 1.818, 6.756], [0.393, 9.435, 6.149], [3.767, 2.085, 8.216], [6.037, 2.273, 5.684], [2.039, 2.406, 6.18], [8.977, 3.139, 7.953], [6.831, 1.205, 8.282], [0.663, -0.015, 11.357], [0.237, 0.528, 5.85], [6.647, 10.227, 7.661], [4.456, 2.57, 5.543], [3.451, 2.866, 6.799], [8.886, 8.725, 11.618], [1.895, 8.942, 5.707], [0.623, 3.866, 12.125], [9.952, 2.892, 6.671], [6.951, 3.549, 5.173], [3.434, 4.455, 7.081], [9.718, 8.455, 5.555], [8.378, 7.651, 6.09], [4.688, 3.146, 10.749], [1.406, 3.588, 10.677], [3.227, 8.516, 6.562], [9.692, 10.13, 11.97], [9.505, 4.113, 11.81], [0.596, -0.079, 14.596], [3.613, 6.975, 6.234], [5.869, 4.605, 12.991], [4.834, 5.632, 10.956], [6.135, 9.835, 6.164], [8.932, 5.925, 9.872], [0.512, 7.299, 9.0], [9.899, 7.665, 12.231], [0.296, 9.447, 7.762], [5.799, 5.492, 6.539], [6.596, 6.08, 13.348], [1.114, 9.475, 10.204], [1.858, -0.008, 21.287], [5.692, 8.747, 20.808], [9.568, 0.635, 18.382], [0.489, -0.004, 22.76], [6.687, 3.404, 19.152], [9.694, 1.742, 22.387], [1.857, 6.992, 21.286], [9.694, 8.741, 22.39], [1.681, 7.039, 19.174], [1.757, 0.083, 19.181], [0.662, 2.655, 13.17], [7.321, 5.041, 17.083], [5.738, 6.995, 22.766], [0.606, 5.102, 15.066], [8.549, -0.008, 22.815], [5.952, 5.158, 18.573], [2.969, 1.742, 21.003], [0.354, 5.467, 18.699], [4.152, 2.428, 17.739], [9.285, 8.962, 16.338], [0.49, 6.995, 22.76], [8.549, 3.493, 22.814], [4.442, 8.741, 22.391], [7.106, 6.993, 21.292], [6.757, 6.92, 19.162], [0.442, 5.248, 20.802], [5.521, 1.505, 18.699], [8.217, 1.743, 21.003], [4.42, 10.212, 18.64], [6.904, 8.623, 16.945], [8.303, 7.05, 16.445], [1.857, 3.493, 21.286], [2.63, 8.824, 18.596], [8.549, 6.992, 22.816], [5.738, -0.006, 22.764], [8.218, 5.244, 21.002], [7.01, -0.09, 19.079], [8.359, 3.243, 16.99], [8.22, 8.742, 21.004], [5.738, 3.494, 22.766], [4.441, 5.242, 22.392], [1.331, 5.386, 16.941], [4.326, 5.078, 17.45], [4.442, 1.741, 22.392], [5.853, 8.709, 18.678], [1.863, 7.445, 14.302], [0.443, 8.747, 20.803], [5.691, 5.247, 20.808], [2.004, 8.821, 16.754], [0.489, 3.494, 22.758], [3.297, 3.493, 22.814], [6.856, 1.691, 17.219], [4.241, 7.711, 18.1], [0.644, 1.727, 18.645], [9.774, 3.519, 18.311], [7.107, -0.008, 21.292], [1.57, 1.994, 16.899], [9.392, 6.507, 18.002], [1.75, 3.628, 19.077], [3.297, -0.008, 22.814], [0.584, 8.678, 15.413], [0.442, 1.747, 20.801], [2.971, 8.743, 21.0], [1.964, 10.265, 12.312], [9.694, 5.242, 22.388], [7.106, 3.493, 21.292], [5.691, 1.748, 20.808], [2.782, 3.734, 17.236], [9.95, 6.788, 15.244], [3.296, 6.992, 22.813], [8.208, 0.018, 17.204], [2.969, 5.243, 21.001], [8.805, 1.46, 15.895], [1.922, 1.672, 14.715], [2.348, 3.889, 15.211], [1.496, 7.271, 12.232], [7.022, 6.375, 14.841], [7.114, 4.142, 10.721], [4.056, 6.999, 15.681], [9.543, 3.996, 15.43], [8.802, 1.693, 13.542]]}, "run_times": ["melt and quench of 2 cells with the learned potential PET-MAD, 64 runs (153 atoms): 1,870 to 5,090 s each on 4 vCPUs (AMD EPYC, Intel Xeon).", "r²SCAN relaxation, 128 runs (153 atoms): 103 to 1,250 s each on 16 vCPUs (AMD EPYC, Intel Xeon).", "HSE06 single point, 4 runs (153 atoms): 381 to 768 s each on 16 vCPUs (AMD EPYC, Intel Xeon)."]}